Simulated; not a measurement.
{"formula": "NbMo3B4", "space_group": "Amm2", "property": "electric field gradients and quadrupole couplings", "method": {"name": "r²SCAN", "program": "dft", "known_error": "In our tests on 74 crystals, 83 quadrupole couplings of various elements lay typically 10% from the measured ones, and within 25% four times in five, though small ones can be far off."}, "notes": ["The gradients are for atoms at rest. Vzz is the tensor's principal value of largest size. A coupling is the size of eQVzz/h, for the isotope's tabulated quadrupole moment Q (Stone, IAEA, INDC(NDS)-0833, 2021). A site's number counts its element's sites in the structure's order."], "caution": "Some of these results are doubtful; see the notes after them.", "values": {"sites": {"Nb": {"Vzz_1e21_V_per_m2": -0.83, "asymmetry": 0.94, "isotope": "93Nb", "quadrupole_coupling_size_MHz": 6.44, "highest_NQR_line_MHz": 0.991}, "Mo1": {"Vzz_1e21_V_per_m2": 3.14, "asymmetry": 0.73, "isotope": "95Mo", "quadrupole_coupling_size_MHz": 1.67, "highest_NQR_line_MHz": 0.462}, "Mo2": {"Vzz_1e21_V_per_m2": 1.98, "asymmetry": 0.56, "isotope": "95Mo", "quadrupole_coupling_size_MHz": 1.06, "highest_NQR_line_MHz": 0.3}, "B1": {"Vzz_1e21_V_per_m2": 0.27, "asymmetry": 0.48, "Vzz_axis": "along a", "isotope": "11B", "quadrupole_coupling_size_MHz": 0.268, "highest_NQR_line_MHz": 0.139}, "B2": {"Vzz_1e21_V_per_m2": -0.13, "asymmetry": 0.38, "Vzz_axis": "along b", "isotope": "11B", "quadrupole_coupling_size_MHz": 0.123, "highest_NQR_line_MHz": 0.063}, "B3": {"Vzz_1e21_V_per_m2": 0.21, "asymmetry": 1.0, "isotope": "11B", "quadrupole_coupling_size_MHz": 0.207, "highest_NQR_line_MHz": 0.12}}}, "structure": {"cell": {"a": 6.194, "b": 3.187, "c": 8.556}, "sites": [["Nb", "2a", 0, 0, 0], ["Mo", "2b", 0.5, 0, 0.0022], ["Mo", "4c", 0.2533, 0, 0.2912], ["B", "2a", 0, 0, 0.7064], ["B", "2b", 0.5, 0, 0.707], ["B", "4c", 0.2523, 0, 0.5881]], "relaxed_in": "r²SCAN", "starting_structure": "a calculated one from the Materials Project"}, "ground_state": {"method": "r²SCAN", "program": "dft", "energy_above_hull_meV_per_atom": 7, "magnetic_order": "none"}, "notes_on_the_results": {"notes": ["By Löwdin's projections, B1's p orbital along the axis of Vzz holds 0.81 electrons, and the two across it 0.90 each on average; B2's p orbital along the axis of Vzz holds 0.89 electrons, and the two across it 0.85 each on average; B3's p orbital along the axis of Vzz holds 0.87 electrons, and the two across it 0.87 each on average. These counts move charge from anions to cations, so they compare only between sites with like neighbours, and to about 0.03 electron. In our tests an imbalance of under 0.2 electron followed the gradient poorly.", "At Nb, Mo1 and Mo2, a coarser mesh of k-points may change the gradient by up to a quarter, or by 0.04 × 10²¹ V/m² where it is small.", "Where the asymmetry is near 1, Vzz's sign and axis say little."]}, "run_times": {"this_property": ["r²SCAN single point with electric field gradients, 2 runs (8 atoms): 10 s (2,240 k-points) and 18 s (4,800 k-points) on 16 vCPUs (AMD EPYC).", "r²SCAN single point (8 atoms, 1,024 k-points): 25 s on 4 vCPUs (AMD EPYC).", "Together these used 9.1 vCPU-minutes."]}}